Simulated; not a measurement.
{"material": "amorphous As₁₁Se₆₁Te₂₈", "nominal_atomic_percent": {"As": 11.0, "Se": 61.0, "Te": 28.0}, "how_its_cells_were_made": "A learned potential (a NEP) cooled 6 melts of about 100 atoms (starting temperature 1200 K) at 0.7 K/ps, under 0.3 GPa, and another, PET-MAD, annealed them. VASP, in r²SCAN+rVV10 without spin, then relaxed each glass's atoms and volume at 0 K. The melts were cooled under a load, which was chosen to bring six trial glasses near their measured densities. So fast a quench leaves more disorder than a real glass has, and the composition may really crystallise or unmix.", "cell": "Number 6 of 6. One cell's values scatter about the glass's.", "atoms_in_the_cell": {"As": 12, "Se": 62, "Te": 28}, "structure": {"method": "A learned potential's quench, last relaxed in r²SCAN+rVV10 by our DFT code.", "cubic_cell_side_angstrom": 14.712, "positions_angstrom": {"As": [[0.21, 3.66, 10.04], [13.89, 4.68, 13.47], [10.16, 2.77, 3.61], [11.24, 6.07, 7.81], [8.96, 1.85, 13.7], [4.76, 10.22, 6.52], [0.15, 9.49, 2.7], [11.21, 14.4, 5.62], [11.91, 9.99, 5.18], [11.92, 12.03, 8.23], [5.08, 7.25, 1.3], [5.87, 2.2, 9.56]], "Se": [[7.22, 6.85, 0.22], [6.36, 4.88, 4.57], [10.68, 1.37, 12.08], [6.09, 10.99, 8.41], [9.56, 12.0, 2.68], [6.82, 4.38, 8.98], [6.57, 7.18, 4.69], [3.84, 5.19, 0.82], [14.13, 2.69, 12.09], [4.95, 11.86, 11.94], [10.21, 8.29, 5.21], [13.14, 13.25, 6.48], [10.86, 7.95, 9.26], [3.07, 0.7, 11.92], [0.64, 0.92, 14.67], [12.2, 14.68, 3.42], [8.12, 8.98, 11.72], [4.64, 8.66, 14.08], [13.25, 9.92, 14.13], [8.55, 12.91, 12.19], [4.22, 10.08, 3.21], [1.75, 9.43, 12.03], [8.4, 1.92, 5.04], [8.46, 3.79, 12.44], [9.09, 12.38, 14.46], [7.28, 7.37, 7.1], [7.15, 14.09, 2.45], [8.03, 8.84, 1.39], [8.78, 3.55, 6.66], [9.71, 12.95, 7.94], [4.42, 1.07, 4.1], [4.36, 1.21, 0.58], [0.96, 12.13, 9.26], [7.87, 0.96, 10.18], [11.48, 4.72, 13.15], [10.3, 0.77, 2.27], [1.55, 12.21, 5.0], [9.59, 12.56, 5.53], [12.61, 3.98, 4.99], [12.23, 13.48, 10.11], [0.9, 2.09, 5.37], [10.72, 5.97, 2.11], [3.56, 7.35, 8.28], [13.64, 8.17, 1.0], [2.48, 4.0, 10.69], [13.77, 11.61, 2.51], [14.25, 6.34, 11.73], [13.71, 8.47, 4.62], [3.28, 7.05, 4.28], [11.12, 4.17, 9.39], [1.08, 0.21, 2.14], [6.37, 10.48, 4.7], [10.04, 10.26, 11.35], [8.9, 4.44, 2.38], [13.5, 6.82, 7.61], [6.02, 1.0, 7.5], [5.88, 5.75, 10.71], [1.73, 6.28, 0.79], [13.0, 1.22, 0.33], [0.25, 1.37, 9.07], [14.24, 12.56, 11.04], [10.8, 2.62, 7.69]], "Te": [[2.9, 12.17, 2.81], [3.14, 4.84, 8.17], [14.62, 4.72, 6.44], [1.68, 8.57, 6.98], [11.82, 14.31, 13.51], [2.46, 9.96, 14.45], [5.71, 13.54, 4.54], [6.05, 4.23, 13.29], [1.24, 2.72, 2.98], [6.99, 0.24, 12.48], [0.08, 9.65, 8.91], [3.81, 4.65, 5.15], [13.3, 4.09, 2.5], [10.72, 6.79, 14.36], [8.53, 9.53, 6.79], [3.49, 12.54, 6.68], [6.36, 2.7, 1.0], [1.07, 6.04, 3.33], [5.46, 13.52, 0.57], [2.88, 13.01, 12.9], [11.42, 10.39, 2.58], [12.13, 8.84, 11.98], [2.03, 6.86, 11.8], [7.09, 10.67, 14.55], [3.69, 1.67, 6.46], [4.37, 10.04, 10.21], [8.51, 6.94, 10.09], [2.58, 0.5, 9.45]]}}, "density": {"method": "The volume that VASP's r²SCAN+rVV10 gave after the learned potential's quench.", "known_error": "It was about 4% under the measured density in 32 chalcogenide glasses and films.", "g_per_cm3": 4.88}, "thermal_conductivity": {"method": "Calculated by the harmonic theory of Allen and Feldman, in r²SCAN+rVV10 without spin, by our plane-wave PAW DFT code. That relaxed the cell's atoms again at its volume, to 0.003 eV/Å, and found its force constants by perturbation theory, at 300 eV and Γ. They were interpolated to 4×4×4 wavevectors, with the long-ranged forces of the Born charges. A mode's diffusivity sums its couplings to the others by the heat flux, and we gave that sum's delta function a Gaussian's standard deviation of 0.31 meV, which is four spacings of the lower half of the modes. The modes have Bose–Einstein statistics, and the structure is frozen at every temperature. Anharmonicity, the long free paths of sound waves, any electrons' heat and a film's interfaces are left out.", "known_error": "It usually reads low, and it failed its check on changes. For about 35 chalcogenide glasses and films at room temperature, it gave a median of about 0.75 of the measured value, and 0.6 to 1.15 for eight in ten. Most bulk selenides read about 0.7, as did Ge₂Sb₂Te₅, the best-measured film, while one laboratory's films and two Te-rich glasses mostly read high. It followed the changes among bulk Ge–Ga–Se glasses, but among like tellurides it did worse than assuming none. Other temperatures are unchecked, and many such glasses soften or crystallise below 600 K.", "cautions": ["Some of these results are doubtful; see the notes after them."], "at_300_k_w_per_m_k": 0.143, "along_x_y_and_z_at_300_k_w_per_m_k": [0.142, 0.131, 0.157], "by_temperature_w_per_m_k": {"100 K": 0.134, "150 K": 0.139, "200 K": 0.142, "250 K": 0.143, "300 K": 0.143, "400 K": 0.144, "500 K": 0.144, "600 K": 0.144}, "notes_on_the_results": {"cautions": ["In this cell, some interpolated modes away from Γ are imaginary, and are left out."]}}, "dielectric_response": {"method": "Perturbation theory in r²SCAN+rVV10 by our DFT code, on one shifted k-point, with the ions' part from the harmonic modes at Γ. One soft mode can dominate that part in a cell.", "known_error": "These weren't checked against measurements, and defect levels in a quenched cell's gap can inflate them. In 99 chalcogenide cells the electronic constant was a median 6% above that of a method in VASP, and the static one 9%. In this cell, the program warned that the k-points may be too few for this response.", "electronic_dielectric_constant": 11.5, "static_dielectric_constant": 20.6, "mean_born_charges_e": {"As": 1.6, "Se": -0.76, "Te": 0.99}}, "run_times": ["r²SCAN+rVV10 relaxation, perturbation theory with a field and Allen–Feldman sums in our DFT code (102 atoms): 2,829 s on 16 vCPUs (AMD EPYC)."]}